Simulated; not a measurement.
{"what": "Modifying a surface, as before an etch: added Br, on bare Mo(100)", "coverage": "12 Br atoms in the cell, which is 15.2 per nm², or 3/2 for each (1×1) cell of the unreconstructed face", "series": "The coverage changes, through 1, 2, 4, 6, 8 and 12 in the cell.", "method": "Plane-wave PAW DFT in our DFT code, with a smooth cutoff centred on 570 eV, a shifted 4×4 mesh, a dipole correction, and Gaussian smearing of 0.2 eV, extrapolated to zero. Slabs and gases were relaxed in r²SCAN+rVV10. RPBE and rev-vdW-DF2 are single points on the r²SCAN+rVV10 structures and lattice, and of those only rev-vdW-DF2 has dispersion. The cell keeps the untreated lattice, so a modified layer can be strained. Energies have no zero-point, thermal or spin–orbit terms, and none is a barrier. Each slab's energy had a search for lower electronic states, spin-polarised ones included. Each gas is the lowest of a few shapes, in each functional's own lowest spin, which needn't be the measured ground state.", "starting_surface": "Mo₅₆, over 79.1 Å². The slab was cut from the bulk crystal, with 7 atomic layers. The lowest 2 are held at the bulk's places. It lacks any reconstruction that needs a larger cell or another number of atoms, which the real clean face can have.", "search": "Basin hopping with short anneals, on the learned potentials PET-MAD-XS and PET-MAD-S (1.6), which have no spin, tried 15,133 structures, with the added atoms on the surface, in its bonds and beneath it. From the lowest, 400 more were tried on another learned potential. In at least one round the lowest there didn't count, as part of its layer had come off or stood too high. The lowest structures with other added elements were also tried here, first on a learned potential. The surface's own atoms could move, but none was added or lost. A structure didn't count if a molecule had come off, if two like added atoms had bonded, if one lay among the held atoms, or if it stood over 6 Å above the starting top. As that limit had refused lower structures here, a last search of 3,367 more, and then on the other potential, allowed 9 Å. DFT calculated 14 of them and relaxed 11, with PET-MAD-S choosing the optimiser's steps. 12 others went uncalculated, for want of time. The lowest in this cell needn't be the real surface's form, nor one that it can reach.", "known_errors": "This kind's check against measurements passed for structures, and missed for energies and levels. In r²SCAN+rVV10, 25 bond lengths of adatoms on metals, Si and Ge were off by a mean 1.3% (0.03 Å), and the commonest site was right in all 30 layers, though for I on Ni(100) the lowest structure was a rebuilt one, and not the measured overlayer. It overbound H, O, Cl and I on metals by a mean 12% of the bond to the free atom (0.41 eV in 14 cases, against a mark of 8%), and by 28% in the four with a halogen. On those 14, rev-vdW-DF2 erred by 12% and RPBE by 5%. They take the lowest calculated coverage, which can be below the measured one. In r²SCAN+rVV10, eight changes of a work function, ionisation energy or electron affinity were off by a mean 38% (0.51 eV, against a mark of 25%), and 11 of 12 measured signs were right. The largest error was 87% (2.6 eV), for O on diamond, where the search found a rebuilt layer that the real surface needn't have. Against nine measured enthalpies of reactions among main-group gases, the bare electronic energies were off by a mean 2% (0.16 eV) in r²SCAN+rVV10, 8% in RPBE, 5% in rev-vdW-DF2 and 2% in HSE06. Against four of tungsten's fluorides, which also lack spin–orbit coupling, r²SCAN+rVV10 overbound by a mean 7% (0.9 eV). Removal energies haven't been checked against measurements, and aren't etch rates. They can jump by several eV between coverages, with how well the hole heals. Of about 1,600 whose remaining atoms another calculation also reached, a fifth were over 10% lower with the rest in its lowest known form. RPBE's removal energies can be far below the others'. In one test each on Si, TiN and HfO₂, relaxing the slabs in RPBE at its own volume raised them by 1, 5 and 19% (up to 0.65 eV), which closed under a fifth of that difference. A second search, twice as hard and from another seed, ended over 0.05 eV a cell above or below the first in 3 of 78 plain overlayers, and in 33 of 76 rebuilt layers. Those 33 differed by a median 3% of the mean reaction energy (0.04 eV), and four by over 10%. On the same structures and one k-point, VASP differed from our DFT code by a mean 0.7% in both 173 reaction energies (0.01 eV) and 100 removal energies (0.03 eV). Lower structures can still have been missed. A rebuilt layer's shift of levels depends on the structure that its search ended in, which all the methods share. In 76 such layers a second search moved it by a mean 22% (0.24 eV) in r²SCAN+rVV10, and by up to 2 eV, with a change of sign. It moved 78 plain overlayers' shifts by a mean 4%, and seven of those by 0.05 to 0.5 eV. ", "doubts": ["Some of these results are doubtful; see the notes after them."], "lowest_structure_in_r²SCAN+rVV10": "Back bonds broken in the cell: 6. Added atoms that lie beneath a neighbour: 2. Atoms other than H, N, O, S and halogens that lie over 1.2 Å from the starting places that they best match: 1 Mo (up to 5.9 Å; 1 lifted by over 1.5 Å, and at most 5.1). New bonds among the surface's own atoms: 1 Mo–Mo. These changes count from a shifted, turned or mirrored copy of the starting surface, which is nearer to this structure. A lifted Mo is in a nearly free MoBr₄ molecule, as its one bond to the rest is 3.06 Å long, against 2.39 for its shortest.", "reaction_energies_eV (negative is downhill)": [{"reaction": "1/2 Br₂(g) → Br(surface)", "mean_from_the_starting_surface": {"r²SCAN+rVV10": -2.09, "RPBE": -1.39, "rev-vdW-DF2": -1.87}, "methods_on_its_sign": "they agree", "mean_from_8_to_12_in_the_cell": {"r²SCAN+rVV10": -0.98, "RPBE": -0.59, "rev-vdW-DF2": -0.76}}, {"reaction": "Br(g) → Br(surface)", "mean_from_the_starting_surface": {"r²SCAN+rVV10": -3.26, "RPBE": -2.51, "rev-vdW-DF2": -3.11}, "methods_on_its_sign": "they agree"}, {"reaction": "HBr(g) → Br(surface) + 1/2 H₂(g)", "mean_from_the_starting_surface": {"r²SCAN+rVV10": -1.57, "RPBE": -0.92, "rev-vdW-DF2": -1.43}, "methods_on_its_sign": "they agree"}], "taking_off_an_atom": {"about": "The energy to take one atom of the surface into the gas, alone or with ligands from within 5 Å. PET-MAD-S ranked up to 12 unlike atoms that have enough within that reach, mostly with only their own and the nearest others, and DFT relaxed what the easiest of those left behind. That had no further search, so each value is an upper bound on its reaction's energy in this cell. A lone atom was taken from a modified site. Bonds and moves are net changes, since a like atom can drop into the hole. Only these products were tried.", "from_this_surface": [{"leaves_as": "MoBr₄(g)", "its_unpaired_electrons_in_r²SCAN+rVV10": 2, "energy_eV": {"r²SCAN+rVV10": 0.67, "RPBE": -0.58, "rev-vdW-DF2": 0.55}, "methods_on_the_sign": "they disagree, though the two with dispersion agree", "bonds_cut": {"Mo–Br": 1}, "its_ligands": "It had 4 of its 4 ligands already.", "atoms_tried": 1, "largest_move_of_the_rest_Å": 0.05, "doubts": ["Some of these results are doubtful; see the notes after them."], "notes_on_the_results": {"doubts": ["It's magnetic in r²SCAN+rVV10 (11.7 μB over all atoms) but hardly or not at all in RPBE, so that may be r²SCAN's known excess of magnetism."]}}, {"leaves_as": "MoBr₅(g)", "its_unpaired_electrons_in_r²SCAN+rVV10": 1, "energy_eV": {"r²SCAN+rVV10": 2.02, "RPBE": -0.11, "rev-vdW-DF2": 1.6}, "methods_on_the_sign": "they disagree, though the two with dispersion agree", "bonds_cut": {"Mo–Br": 2}, "net_bonds_gained_by_the_rest": {"Mo–Br": -1}, "its_ligands": "It had 5 of its 5 ligands already.", "atoms_tried": 1, "largest_move_of_the_rest_Å": 1.5, "doubts": ["Some of these results are doubtful; see the notes after them."], "notes_on_the_results": {"doubts": ["It's magnetic in r²SCAN+rVV10 (11.8 μB over all atoms) but hardly or not at all in RPBE, so that may be r²SCAN's known excess of magnetism."]}}], "from_the_starting_surface": [{"leaves_as": "Mo(g)", "its_unpaired_electrons_in_r²SCAN+rVV10": 6, "energy_eV": {"r²SCAN+rVV10": 6.42, "RPBE": 5.95, "rev-vdW-DF2": 7.12}, "methods_on_the_sign": "they agree", "bonds_cut": {"Mo–Mo": 6}, "atoms_tried": 3, "largest_move_of_the_rest_Å": 0.22, "doubts": ["Some of these results are doubtful; see the notes after them."], "notes_on_the_results": {"doubts": ["It's magnetic in r²SCAN+rVV10 (11.4 μB over all atoms) but hardly or not at all in RPBE, so that may be r²SCAN's known excess of magnetism."]}}]}, "the_modified_layer": {"about": "All in r²SCAN+rVV10, as means over each group. For the surface's own atoms, two numbers are the values before and after the modification. Bonds are judged by distance. A back bond joins two of the starting surface's atoms, other than H and terminal groups, and counts as broken once it's 25% longer or another atom has gone into it. ICOHP (more negative for a stronger covalent bond, and not a bond energy) and the bond order ICOBI come from our DFT code's own, still provisional projection, and compare only between bonds of the same elements. Bader's charges are left out where their basins are in doubt. Löwdin's depend on the projection, and show only trends.", "added_atoms": [{"atoms": "3 Br, bonded to 1 Mo", "height_over_those_Å": 0.69, "Bader_charge_e": -0.4, "Löwdin_charge_e": -0.2, "Br–Mo": {"length_Å": 2.395, "ICOHP_eV": -4.38, "ICOBI": 1.02}}, {"atoms": "3 Br, bonded to 3 Mo", "height_over_those_Å": 1.75, "Bader_charge_e": -0.49, "Löwdin_charge_e": -0.13, "Br–Mo": {"length_Å": 2.682, "range_Å": [2.52, 2.82], "ICOHP_eV": -1.87, "ICOBI": 0.3}}, {"atoms": "2 Br, bonded to 4 Mo", "height_over_those_Å": 1.69, "Bader_charge_e": -0.49, "Löwdin_charge_e": -0.09, "Br–Mo": {"length_Å": 2.715, "range_Å": [2.62, 2.81], "ICOHP_eV": -1.63, "ICOBI": 0.25}}, {"atoms": "2 Br, bonded to 2 Mo", "height_over_those_Å": 2.09, "Bader_charge_e": -0.51, "Löwdin_charge_e": -0.25, "Br–Mo": {"length_Å": 2.631, "range_Å": [2.58, 2.67], "ICOHP_eV": -2.41, "ICOBI": 0.41}}, {"atoms": "1 Br, bonded to 1 Mo, with at least one of those over 0.6 Å above it", "height_over_those_Å": -0.77, "Bader_charge_e": -0.42, "Löwdin_charge_e": -0.23, "Br–Mo": {"length_Å": 2.405, "ICOHP_eV": -4.31, "ICOBI": 0.98}}, {"atoms": "1 Br, bonded to 3 Mo, with at least one of those over 0.6 Å above it", "height_over_those_Å": 0.33, "Bader_charge_e": -0.56, "Löwdin_charge_e": -0.27, "Br–Mo": {"length_Å": 2.804, "range_Å": [2.66, 3.06], "ICOHP_eV": -1.73, "ICOBI": 0.27}}], "lowest_and_highest_added_atom_over_the_starting_top_Å": [0.63, 7.42], "mean_distance_to_the_nearest_like_added_atom_Å": {"Br": 3.35}, "the_surface's_atoms": [{"atoms": "3 Mo, bonded to 1 Br of the added atoms", "rise_Å": 0.0, "Bader_charge_e": [0.05, 0.15], "change_of_Löwdin_charge_e": 0.04, "back_bonds_an_atom": {"before": 8.0, "kept": 7.0, "broken": 1.0}, "kept_back_bonds": {"to": "Mo", "length_Å": [2.709, 2.771], "ICOHP_eV": [-2.04, -1.94], "ICOBI": [0.522, 0.517]}}, {"atoms": "1 Mo, bonded to 2 Br of the added atoms", "rise_Å": 0.14, "Bader_charge_e": [-0.1, 0.42], "change_of_Löwdin_charge_e": 0.24, "back_bonds_an_atom": {"before": 6.0, "kept": 6.0, "new": {"Mo": 1.0}}, "kept_back_bonds": {"to": "Mo", "length_Å": [2.713, 2.802], "ICOHP_eV": [-2.18, -1.79], "ICOBI": [0.605, 0.499]}}, {"atoms": "6 Mo, bonded to 3 Br of the added atoms", "rise_Å": 0.07, "Bader_charge_e": [-0.1, 0.44], "change_of_Löwdin_charge_e": 0.24, "back_bonds_an_atom": {"before": 6.0, "kept": 5.7, "broken": 0.3, "new": {"Mo": 0.2}}, "kept_back_bonds": {"to": "Mo", "length_Å": [2.707, 2.76], "ICOHP_eV": [-2.2, -1.98], "ICOBI": [0.611, 0.554]}}, {"atoms": "1 lifted Mo, bonded to 5 Br of the added atoms", "rise_Å": 5.08, "Bader_charge_e": [-0.1, 1.58], "change_of_Löwdin_charge_e": 0.88, "size_of_the_Hirshfeld_moment_μB": [0, 1.6], "back_bonds_an_atom": {"before": 6.0, "kept": 0.0, "broken": 6.0}}], "broken_back_bonds_in_the_cell": 6, "the_cell's_net_and_summed_absolute_moments_μB": {"before": [6.67, 10.8], "after": [9.25, 13.6], "note": "9.4 of that last sum lies on the held atoms at the slab's back, and not in the modified layer."}}, "levels_eV": {"work_function_before_and_after": {"r²SCAN+rVV10": [4.15, 5.46], "RPBE": [3.91, 5.16], "rev-vdW-DF2": [4.36, 5.39]}, "its_change": {"r²SCAN+rVV10": 1.3, "RPBE": 1.25, "rev-vdW-DF2": 1.03}}, "other_structures": {"others_that_r²SCAN+rVV10_relaxed_to_within_0.01_to_0.2_eV_a_cell": 0, "some_with_other_sites_or_bonds (which needn't be the next lowest)": [{"r²SCAN+rVV10_energy_above_this_one_eV_a_cell": 1.53, "added_atoms": "4 Br bonded to 1 Mo; 3 Br bonded to 3 Mo, with at least one of those over 0.6 Å above it; 2 Br bonded to 2 Mo; 1 Br bonded to 3 Mo; 1 Br bonded to 4 Mo; 1 Br bonded to 5 Mo, with at least one of those over 0.6 Å above it. Broken bonds of the surface's own: 11. New ones: 1."}]}, "structure": {"about": "Relaxed in r²SCAN+rVV10, in Cartesian Å, and without its 32 deepest atoms.", "cell": [[8.893, 0.0, 0.0], [0.0, 8.893, 0.0], [0.0, 0.0, 29.0]], "added": ["Br 6.06 2.22 18.72", "Br 6.74 4.90 16.37", "Br 3.54 2.39 16.12", "Br 7.39 0.93 15.61", "Br 3.34 5.59 13.57", "Br 1.02 7.98 13.38", "Br 5.70 3.24 13.38", "Br 4.41 0.10 13.27", "Br 6.65 6.76 13.16", "Br 0.04 4.54 13.15", "Br 2.24 2.38 12.60", "Br 8.09 1.45 11.94"], "others": ["Mo 5.91 2.66 16.38", "Mo 4.50 6.45 11.44", "Mo 8.84 6.54 11.41", "Mo 6.78 4.70 11.40", "Mo 2.14 4.80 11.38", "Mo 6.28 8.68 11.37", "Mo 4.51 1.97 11.37", "Mo 2.39 0.01 11.31", "Mo 2.25 2.25 9.86", "Mo 0.01 0.05 9.85", "Mo 4.47 4.46 9.85", "Mo 6.70 2.22 9.85", "Mo 2.22 6.72 9.81", "Mo 8.89 4.48 9.77", "Mo 6.68 6.68 9.77", "Mo 4.44 8.83 9.73", "Mo 0.02 2.24 8.30", "Mo 4.43 2.24 8.29", "Mo 0.01 6.68 8.28", "Mo 6.67 4.42 8.27", "Mo 2.23 4.45 8.27", "Mo 6.69 0.02 8.27", "Mo 2.19 0.01 8.26", "Mo 4.44 6.65 8.23"]}, "notes_on_the_results": {"doubts": ["It's magnetic in r²SCAN+rVV10 (13.6 μB over all atoms) but hardly or not at all in RPBE, so that may be r²SCAN's known excess of magnetism.", "Of the starting surface: It's magnetic in r²SCAN+rVV10 (10.8 μB over all atoms) but hardly or not at all in RPBE, so that may be r²SCAN's known excess of magnetism."]}, "run_times": ["r²SCAN+rVV10 relaxation of the starting surface in our DFT code, with other functionals' single points (56 atoms): 2,791 s on 32 vCPUs (AMD EPYC).", "r²SCAN+rVV10 relaxations of a gas in our DFT code, with other functionals' single points, 7 runs (1 to 6 atoms): 29 to 1,034 s each on 8 vCPUs (AMD EPYC).", "r²SCAN+rVV10 relaxations with the treatment undone, in our DFT code (56 atoms): 1,593 s on 32 vCPUs (AMD EPYC 9755).", "r²SCAN+rVV10 relaxations of the surfaces that products leave behind, in our DFT code, with other functionals' single points, 2 runs (55 to 63 atoms): 1,841 to 5,925 s each on 32 vCPUs (AMD EPYC, Intel Xeon 6975P-C).", "basin hopping on the learned potentials PET-MAD-XS and PET-MAD-S (1.6), 3 runs (68 atoms): 827 to 1,328 s each on 16 vCPUs (AMD EPYC, Intel Xeon).", "random changes to structures, with no calculation, 3 runs: 4 s each on 4 vCPUs (Intel Xeon).", "relaxations with a learned potential, and not DFT, 5 runs (68 atoms): 1 to 27 s each on one shared H100.", "r²SCAN+rVV10 relaxations of a coverage's candidates in our DFT code, with other functionals' single points, 3 runs (68 atoms): 4,088 to 18,434 s each on 32 vCPUs (AMD EPYC, Intel Xeon)."]}